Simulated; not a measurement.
{"formula": "Er5Au2Sb", "space_group": "I4/mcm", "property": "electric field gradients and quadrupole couplings", "method": {"name": "r²SCAN", "program": "our DFT code", "known_error": "These runs use's own PAW data, which differ from the ground state's."}, "notes": ["The gradients are for atoms at rest. Vzz is the tensor's principal value of largest size. A coupling is the size of eQVzz/h, for the isotope's tabulated quadrupole moment Q (Stone, IAEA, INDC(NDS)-0833, 2021). A site's number counts its element's sites in the structure's order.", "Spin–orbit coupling is left out, which can move the gradients at and beside Au and Sb. In our tests it moved some heavy elements' by next to nothing, and Bi's in Bi₂Se₃ by over half.", "In our tests on five metals of lanthanides with 4f in the core, each relaxed in both codes, our DFT code's and VASP's gradients at atoms other than the lanthanide and Pt differed by up to a quarter, and small ones and their asymmetries by more.", "Any hyperfine field from the 4f moments of Er is left out.", "The remaining notes are on the crystal's structure and ground state.", "Er is calculated as trivalent, with its 4f electrons held in the core, so their moment and levels are left out. Its PAW file is pslibrary's, regenerated with an added f projector that was set by agreement with VASP.", "The ground state's values with spin–orbit coupling are our DFT code's without it, plus the changes that VASP finds in r²SCAN, since our DFT code can't add it with our PAW files that hold 4f electrons in the core."], "caution": "Some of these results are doubtful; see the notes after them.", "values": {"sites": {"Er1": {"Vzz_1e21_V_per_m2": null}, "Er2": {"Vzz_1e21_V_per_m2": null}, "Au": {"Vzz_1e21_V_per_m2": -17.5, "asymmetry": 0.65, "Vzz_axis": "at right angles to c", "isotope": "197Au", "quadrupole_coupling_size_MHz": 232, "highest_NQR_line_MHz": 124}, "Sb": {"Vzz_1e21_V_per_m2": -5.94, "asymmetry": 0.0, "isotope": "121Sb", "quadrupole_coupling_size_MHz": 78.0, "highest_NQR_line_MHz": 23.4}}}, "structure": {"cell": {"a": 7.963, "c": 12.822}, "sites": [["Er", "4c", 0, 0, 0], ["Er", "16l", 0.1553, 0.6553, 0.1419], ["Au", "8h", 0.3624, 0.8624, 0], ["Sb", "4a", 0, 0, 0.25]], "relaxed_in": "r²SCAN", "starting_structure": "a calculated one from the Materials Project"}, "ground_state": {"method": "r²SCAN", "program": "our DFT code", "energy_above_hull_meV_per_atom": null, "magnetic_order_without_4f_moments": "none"}, "notes_on_the_results": {"notes": ["In 10²¹ V/m², Vzz comes out as +19.3 (asymmetry 0.00) at Er1 and −6.1 (asymmetry 0.29) at Er2. That isn't given as a value, since the 4f electrons are frozen as a round shell, which leaves out their own gradient.", "By Löwdin's projections in our DFT code, Au's d orbitals hold 9.48 electrons, and dxy + dx²−y² − (dxz + dyz)/2 − dz² is +0.02, with z along the axis of Vzz. These counts move charge from anions to cations, so they compare only between sites with like neighbours, and to about 0.03 electron. A positive imbalance makes Vzz more positive, but uneven p orbitals, which aren't counted, often outweigh it.", "The gradient at Au is less sure than the known error says. Those of linear gold(I) were 11 to 38% too small, and those of square-planar gold(III) up to 1.9 mm/s off, most of all where the measured one is near zero.", "At Sb, a coarser mesh of k-points may change the gradient by up to a quarter, or by 0.04 × 10²¹ V/m² where it is small.", "The remaining notes are on the crystal's structure and ground state.", "We don't give the energy above the hull, which is in doubt."]}, "run_times": {"this_property": ["Our DFT code, r²SCAN single point with electric field gradients (16 atoms, 8×8×8 k-mesh): 48 s on 4 vCPUs (Intel Xeon).", "Our DFT code, r²SCAN single point with electric field gradients on a coarser k-mesh as a check (16 atoms, 245 k-points): 66 s on 4 vCPUs (Intel Xeon).", "Our DFT code, r²SCAN single point (16 atoms, 245 k-points): 37 s on 4 vCPUs (AMD EPYC).", "Together these used 10 vCPU-minutes."]}}